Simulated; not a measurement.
{"formula": "SrMn2Cl6", "space_group": "P-31m", "property": "altermagnetism and spin splitting", "method": {"name": "r²SCAN+U+rVV10 (U = 1.7 eV on Mn)", "program": "dft", "known_error": "Its classing of a given order agreed with a second analysis for all 137 antiferromagnets in our tests, so it is as sure as the calculated order and structure."}, "notes": ["These values belong to the calculated collinear order, which may well not be the real one, and another order would have others.", "The remaining notes are on the crystal's structure and ground state.", "In our tests on five chlorides and bromides, the gap in r²SCAN with a U was up to 1.5 eV too narrow.", "r²SCAN+U+rVV10 can choose the wrong magnetic order, or give one to a crystal that really has none."], "caution": "The crystal's structure or ground state is in some doubt; see the notes after the results.", "values": {"is_altermagnet": false, "largest_spin_moment_within_a_sphere_μB": 4.5}, "structure": {"cell": {"a": 6.527, "c": 6.221}, "sites": [["Sr", "1a", 0, 0, 0], ["Mn", "2d", "1/3", "2/3", 0.5], ["Cl", "6k", 0.3618, 0, 0.2691]], "relaxed_in": "r²SCAN+U+rVV10 (U = 1.7 eV on Mn)", "starting_structure": "a guess, made by putting other elements into another crystal's structure, and relaxing or resizing it with learned potentials"}, "ground_state": {"method": "r²SCAN+U+rVV10", "program": "dft", "energy_above_hull_meV_per_atom": 18, "magnetic_order": "antiferromagnetic", "kind_of_order_is_decided_in_this_method": false}, "notes_on_the_results": {"notes": ["In the calculated order, spins are parallel out to 3.77 Å, and opposed in all of the Mn–Mn pairs at 6.22 Å and in none at 6.53 Å. The real crystal's pattern can be another.", "It isn't an altermagnet, since a translation takes one spin's atoms to the other's, which makes the two spins' bands the same at every k-point. None of the orders that were searched is one.", "The remaining notes are on the crystal's structure and ground state.", "The magnetic order is undecided, since the lowest states are too close to rank with confidence.", "The gap depends on the order: in r²SCAN+U+rVV10 and on the same k-points, another state, with a net moment of 10.0 μB per formula unit, has a gap that is 0.12 eV narrower."]}}